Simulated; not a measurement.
{"title": "Dissociative adsorption, on bare cubic TaN(100), distorted: Hf(NEtMe)₄ dissociates at its bond to NEtMe", "sort": "dissociative adsorption", "process": "Steps of this sort occur in chemical vapour and atomic layer deposition. These molecules and this surface are one of many combinations that were calculated for comparison, and need not be a working process.", "equation": "Hf(NEtMe)₄ → Hf(NEtMe)₃* + NEtMe*", "notation": "A star marks what is bound to the surface. NEtMe is ethylmethylamido.", "surface": "bare cubic TaN(100), distorted", "molecules": ["Hf(NEtMe)₄, tetrakis(ethylmethylamido)hafnium (TEMAH)"], "series": [{"series": "on several surfaces: Hf(NEtMe)₄ dissociates at its bond to NEtMe", "what_changes": "the surface", "here": "bare cubic TaN(100), distorted"}, {"series": "on bare cubic TaN(100), distorted: HfL₄ dissociates at its bond to L", "what_changes": "the ligand L", "here": "NEtMe"}], "method": {"slab": "The slab was cut from the bulk crystal, with 3 atomic layers. The lowest is held at the bulk's places. The best arrangements from annealing with the learned potential PET-MAD-S were at most 0.01 eV lower in DFT. The cell has r²SCAN+rVV10's own lattice constants. Real cubic TaN has vacancies. This perfect, thin slab distorts, which lifts one top N in four and lowers the energy by about 0.17 eV for each top Ta. That pattern is this cell's, not a measured one, and an adsorbate can change it. For this record DFT relaxed all but the 32 held atoms of the slab's 96 (Ta₄₈N₄₈), in a periodic cell of 12.41 by 12.41 Å at 90° (1.54 nm²) that is 25 Å high.", "dft": "Plane-wave PAW DFT in our DFT code, with a cutoff of 510 eV (around which the plane waves fade out), a 3×3 mesh of k-points centred on Γ, Gaussian smearing of 0.2 eV and a dipole correction. Each gas is one molecule in a box, at the same cutoff. Structures were converged on r²SCAN+rVV10's own forces, to 0.03 eV/Å unless a doubt says otherwise, by our optimiser, in which a learned potential only chooses the next point. Each energy is then a single point with a search for lower electronic states, magnetic ones included. The values in rev-vdW-DF2 and RPBE are such single points on r²SCAN+rVV10's structures, and not those methods' own minima or saddles. RPBE has no dispersion term, so can put a state that dispersion binds, as it does a large adsorbed molecule, far too high.", "search": "Paths were searched with the potential PET-MAD (PET-MAD-S 1.6, learned from r²SCAN without spin), with D3(BJ) added. From 18 choices of reacting atoms it relaxed 327 poses with the bonds half made, tried to climb from 54 of them to saddles, and drove the bonds from 78 other starts, and found 7 paths, repeats included. The choices were of these sorts: with the molecule's Hf brought to an N atom bonded to five Ta, and its N to a Ta atom bonded to five N; over one Ta atom; with the molecule's Hf brought to a Ta atom bonded to five N, and its N to a Ta atom bonded to five N; with only the ligand brought to a Ta atom bonded to five N. A second learned potential made 192 further searches for saddles and relaxed 200 poses of the adsorbed gas. The path that is given began as the second potential's proposal. 4 of the lowest paths were then tried in DFT. The record gives one that runs downhill from the gas if there is one, and otherwise the lowest, preferring those without side reactions. Each saddle has a negative curvature in DFT, and was followed down on both sides. A lower path, or another reaction altogether, may exist. Any barrier between the gas and the path's start wasn't searched for in DFT.", "zero_point_terms": "They are harmonic, from the vibrations of 17 atoms at and around the reacting bonds, with all the others held. Each is for r²SCAN+rVV10's own states, and needn't suit a method whose value is between others. None is given for a value whose free molecule isn't wholly among those atoms. ", "warnings": "The optimiser's points go through the program's interface for dynamics, which can warn of a trajectory's energy whenever the search jumps to an unrelated structure. A real change of electronic state at a given structure shows against its single point, and is then listed as a doubt."}, "known_errors": ["This sort of step missed our check against measurements. Against 10 barriers from the gas to the dissociation of H₂, CH₄ and NH₃ on elemental metals, derived from experiments, r²SCAN+rVV10 was off by 0.34 eV on average (55% of their mean size), and too low in 9. Of 24 differences over 0.3 eV between those cases, r²SCAN+rVV10 had the right sign in 24, and was off by 0.26 eV (35%) on average. Most of the references are for a rigid face, where ours relaxes. That of H₂ on Ru is on the way in from the gas, where ours is a later saddle. No precursor was checked.", "In 97 random steps of this kind, searched with one potential, a second search with twice the tries found a path more than 0.1 eV lower, or one with no barrier, in 16, where barriers averaged 0.9 eV. Three slower ones hadn't ended, and neither search can find a mechanism that wasn't among its routes.", "On our structures, mostly of non-metals, VASP's single points repeated 133 of r²SCAN+rVV10's barriers to 0.008 eV on average (1% of their mean size), and 159 reaction energies to 0.012 eV (1%). A finer k-mesh moved such values by under 0.01 eV on average (under 1%), and by 0.17 eV at most.", "This face's energies depend on the slab's thickness. Molecules and reactions weren't tested so. ", "Energies are electronic ones, extrapolated to no smearing, with no zero-point, thermal or entropy terms and no spin–orbit coupling. They hold for this slab and coverage, and the slab's size wasn't varied for this case."], "doubts": ["Some of these results are doubtful; see the notes after them."], "reacting_bonds": {"site_and_mechanism": "with the molecule's Hf brought to an N atom bonded to five Ta, and its N to a Ta atom bonded to five N", "bonds_to_break": ["Hf97–N112"], "pairs_that_the_search_drew_together": ["Hf97–N88", "N112–Ta76"]}, "outcome": "One saddle was found on the path.", "values": [{"quantity": "barrier", "definition": "The energy of the saddle less that of the adsorbed complex. The path itself starts 0.09 eV above the latter, and no barrier between those two was calculated.", "eV": {"r²SCAN+rVV10": 0.47, "rev-vdW-DF2": 0.69, "RPBE": 0.28}, "agreement": "The slab's 2 methods with dispersion span 0.22 eV, or 47% of r²SCAN+rVV10's value.", "zero_point_term_to_add_eV": {"r²SCAN+rVV10": 0.02}}, {"quantity": "saddle's energy from the gas", "definition": "The energy of the saddle less that of the reactants apart. It's negative where the saddle lies below the gas's level.", "eV": {"r²SCAN+rVV10": -3.38, "rev-vdW-DF2": -2.5, "RPBE": 0.75}, "agreement": "The slab's 2 methods with dispersion agree on the sign, and span 0.88 eV, or 26% of r²SCAN+rVV10's value. RPBE, without dispersion, has the opposite sign to r²SCAN+rVV10."}, {"quantity": "reverse barrier", "definition": "The energy of the saddle less that of the path's end.", "eV": {"r²SCAN+rVV10": 1.16, "rev-vdW-DF2": 1.12, "RPBE": 1.05}, "agreement": "The slab's 2 methods with dispersion span 0.04 eV, or 3% of r²SCAN+rVV10's value.", "zero_point_term_to_add_eV": {"r²SCAN+rVV10": -0.01}}, {"quantity": "largest rise", "definition": "Each method's own largest rise from one state to a later one, between the reactants and the products, among the states that it calculated. In r²SCAN+rVV10 it's from the adsorbed complex to the saddle.", "eV": {"r²SCAN+rVV10": 0.47, "rev-vdW-DF2": 0.69, "RPBE": 0.75}, "agreement": "The slab's 2 methods with dispersion span 0.22 eV, or 47% of r²SCAN+rVV10's value.", "zero_point_term_to_add_eV": {"r²SCAN+rVV10": 0.02}}, {"quantity": "adsorption energy", "definition": "The energy of the adsorbed complex less that of the reactants apart. It's negative where the gas binds, before it reacts. Only places near the reacting sites were searched.", "eV": {"r²SCAN+rVV10": -3.84, "rev-vdW-DF2": -3.19, "RPBE": 0.47}, "agreement": "The slab's 2 methods with dispersion agree on the sign, and span 0.65 eV, or 17% of r²SCAN+rVV10's value. RPBE, without dispersion, has the opposite sign to r²SCAN+rVV10."}, {"quantity": "reaction energy"}], "notes": ["A separate search over sites and conformers found no product of this equation alone that lies more than 0.05 eV below this path's.", "No rate is given, since the barrier or the vibrations that were calculated don't support one.", "In rev-vdW-DF2 the atoms' moments differ much from r²SCAN+rVV10's in the surface before the step, the saddle, the path's end and the adsorbed complex.", "RPBE's values are less sure, since the program warned of the adsorbed complex (density in vacuum).", "In RPBE the atoms' moments differ much from r²SCAN+rVV10's in the surface before the step, the saddle, the path's end and the adsorbed complex."], "states": {"about": "All of these are r²SCAN+rVV10's, unless a key names another method. An atom's number is its place in the cell, and a bonded neighbour is any atom within about 1.3 times the sum of the covalent radii, which at a saddle can be a mere contact. Energies count from the surface before the step, with any arriving gas far away. An imaginary wavenumber is from DFT's curvature along a direction that the optimiser's model gave, so its size is a lower limit. Atoms' moments are Hirshfeld's. Where a molecule has no bound empty level, its LUMO is a state of its box. A d band's centre is taken from 10 eV below the Fermi level to 5 eV above. The dipole is the whole cell's, and is positive where its positive end is on top.", "in_order": [{"state": "the surface before the step", "is": "a minimum", "bonded_neighbours_Å": {"Ta76": "N60 2.12, N92 2.15, N91 2.19, N88 2.20, N87 2.37", "N88": "Ta76 2.20, Ta73 2.20, Ta41 2.24, Ta69 2.38, Ta72 2.38"}, "bader_charges_e": {"Ta76": 1.83, "N88": -1.77}, "moments_muB": {"cell": 0.12, "Ta76": -0.01, "N88": 0.0}, "work_function_eV": 3.34, "d_band_centres_from_the_fermi_level_eV": {"Ta76": -0.02}, "dipole_e_Å": 0.33}, {"state": "the arriving gas", "is": "a molecule of HfC₁₂H₃₂N₄", "lengths_Å": {"Hf97–N112": 2.03}, "bonded_neighbours_Å": {"Hf97": "N112 2.03, N100 2.04, N136 2.05, N124 2.05", "N112": "C111 1.45, C113 1.45, Hf97 2.03"}, "bader_charges_e": {"Hf97": 2.41, "N112": -1.27}, "homo_lumo_gap_eV": {"r²SCAN+rVV10": 4.32}}, {"state": "the adsorbed complex", "is": "a minimum off the path, the lowest that was found with the gas whole, which may lie at another site", "energy_eV": -3.84, "lengths_Å": {"Hf97–N112": 2.13, "Hf97–N85": 2.06, "N136–Ta69": 2.31}, "bonded_neighbours_Å": {"Ta69": "N88 2.20, N81 2.21, N85 2.22, N53 2.29, N136 2.31, N84 2.33", "N85": "Hf97 2.06, Ta70 2.11, Ta74 2.21, Ta69 2.22, Ta73 2.44", "Hf97": "N85 2.06, N124 2.08, N112 2.13, N136 2.29, N100 2.32", "N112": "C113 1.47, C111 1.50, Hf97 2.13, Ta73 2.35", "N136": "C137 1.47, C135 1.48, Hf97 2.29, Ta69 2.31"}, "bader_charges_e": {"Ta69": 1.94, "N85": -1.71, "Hf97": 2.37, "N112": -1.27, "N136": -1.24, "sum over the atoms from the gas": -0.25}, "moments_muB": {"cell": 1.3, "Ta69": -0.01, "N85": 0.0, "Hf97": 0.0, "N112": 0.0, "N136": 0.0}, "work_function_eV": 2.32, "dipole_e_Å": 1.14, "other_bonds_since_the_reactants": "Ta69–N136, Ta73–N112, Ta74–N100 and N85–Hf97 formed, and Ta34–N93, Ta36–N95, Ta42–N85 and Ta44–N87 parted"}, {"state": "the path's start", "is": "a minimum", "energy_eV": -3.75, "lengths_Å": {"Hf97–N112": 2.34, "Hf97–N88": 2.06, "N112–Ta76": 2.23}, "other_bonds_since_the_reactants": "Ta69–N100, Ta72–N136 and Ta80–H115 formed, and Ta35–N94, Ta41–N88, Ta43–N86 and Ta72–N88 parted"}, {"state": "the saddle", "is": "a saddle", "energy_eV": -3.38, "lengths_Å": {"Hf97–N112": 3.59, "Hf97–N88": 2.01, "N112–Ta76": 2.15}, "imaginary_wavenumber_per_cm": 111, "bonded_neighbours_Å": {"Ta76": "N60 2.07, N112 2.15, N87 2.16, N88 2.30, N92 2.44, N91 2.65", "N88": "Ta73 1.95, Ta76 2.30, Ta69 2.45, Hf97 2.01", "Hf97": "N88 2.01, N124 2.08, N100 2.19, N136 2.22", "N112": "C113 1.46, C111 1.46, Ta76 2.15"}, "bader_charges_e": {"Ta76": 1.91, "N88": -1.61, "Hf97": 2.22, "N112": -1.23, "sum over the atoms from the gas": -0.33}, "moments_muB": {"cell": 1.18, "Ta76": 0.0, "N88": 0.0, "Hf97": 0.01, "N112": 0.0}, "work_function_eV": 2.61, "dipole_e_Å": 0.88, "other_bonds_since_the_reactants": "Ta69–N100 and Ta72–N136 formed, and Ta13–N60, Ta35–N94, Ta41–N88, Ta43–N86, Ta72–N88 and Ta76–N91 parted"}, {"state": "the path's end", "is": "a minimum", "energy_eV": -4.53, "lengths_Å": {"Hf97–N112": 5.3, "Hf97–N88": 2.02, "N112–Ta76": 3.68}, "bonded_neighbours_Å": {"Ta76": "N88 2.03, N87 2.17, N60 2.26, N91 2.38, N92 2.42", "N88": "Ta73 2.01, Ta76 2.03, Hf97 2.02", "Hf97": "N88 2.02, N124 2.08, N100 2.20, N136 2.21", "N112": "C113 1.45, C111 1.45, Ta80 2.01"}, "bader_charges_e": {"Ta76": 1.72, "N88": -1.58, "Hf97": 2.19, "N112": -1.2, "sum over the atoms from the gas": -0.28}, "moments_muB": {"cell": 1.96, "Ta76": 0.04, "N88": 0.0, "Hf97": 0.01, "N112": 0.0}, "work_function_eV": 2.78, "dipole_e_Å": 0.74, "other_bonds_since_the_reactants": "Ta69–N100, Ta72–N136 and Ta80–N112 formed, and Ta35–N94, Ta41–N88, Ta43–N86, Ta69–N88 and Ta72–N88 parted"}]}, "structures": {"about": "Positions in Å of the reacting groups and the atoms that hold them, with the vacuum along +z. The slab is periodic in its plane, so two bonded atoms may be printed a cell apart. The minima and saddles are r²SCAN+rVV10's.", "the path's start": "N60 10.75 1.42 8.26; Ta69 7.97 4.44 10.55; Ta72 7.64 1.49 10.40; Ta73 10.88 4.62 10.24; Ta76 10.56 1.68 10.56; Ta80 13.89 1.47 10.19; N87 9.31 -0.09 10.52; N88 9.87 3.63 11.53; N91 12.35 -0.05 10.35; N92 12.45 3.11 10.31; Hf97 8.81 2.59 12.96; C98 6.19 4.85 14.74; C99 6.48 5.13 13.27; N100 7.81 4.70 12.78; C101 8.76 5.67 13.37; H102 6.31 3.79 14.97; H103 6.84 5.41 15.40; H104 5.16 5.14 14.97; H105 6.36 6.21 13.07; H106 5.69 4.66 12.66; H107 9.78 5.46 13.04; H108 8.52 6.70 13.05; H109 8.73 5.64 14.46; C110 13.40 1.81 13.04; C111 11.99 2.37 13.30; N112 10.89 1.54 12.76; C113 11.02 0.20 13.33; H114 14.10 2.60 12.74; H115 13.36 1.01 12.28; H116 13.84 1.30 13.91; H117 11.87 2.46 14.39; H118 11.91 3.37 12.88; H119 12.01 -0.23 13.15; H120 10.30 -0.47 12.89; H121 10.86 0.22 14.42; C122 10.63 2.68 16.78; C123 9.72 3.38 15.76; N124 8.81 2.50 15.05; C125 7.91 1.83 15.97; H126 11.15 1.83 16.32; H127 10.07 2.31 17.63; H128 11.38 3.38 17.16; H129 9.16 4.17 16.30; H130 10.35 3.91 15.03; H131 7.11 1.33 15.43; H132 7.44 2.54 16.67; H133 8.41 1.07 16.59; C134 7.97 -1.05 13.54; C135 6.81 -0.15 13.24; N136 7.07 1.20 12.67; C137 5.81 1.89 12.93; H138 7.59 -2.00 13.94; H139 8.65 -0.61 14.27; H140 8.57 -1.30 12.65; H141 6.27 0.00 14.19; H142 6.09 -0.66 12.58; H143 5.54 1.87 13.99; H144 4.95 1.35 12.44; H145 5.82 2.91 12.58", "the saddle": "N60 10.78 1.44 8.76; Ta69 7.94 4.53 10.46; Ta72 7.61 1.49 10.41; Ta73 10.87 4.61 10.28; Ta76 10.56 1.68 10.81; Ta80 13.77 1.43 10.23; N87 9.33 -0.07 10.62; N88 9.88 3.70 11.69; N91 12.41 -0.17 10.33; N92 12.44 3.15 10.29; Hf97 8.56 2.91 12.98; C98 5.78 4.72 14.56; C99 6.09 5.01 13.10; N100 7.49 4.80 12.69; C101 8.29 5.89 13.29; H102 6.01 3.68 14.82; H103 6.35 5.36 15.24; H104 4.72 4.89 14.74; H105 5.81 6.05 12.86; H106 5.44 4.37 12.48; H107 9.34 5.79 13.02; H108 7.94 6.86 12.91; H109 8.20 5.90 14.38; C110 13.75 2.53 13.77; C111 12.28 2.59 13.37; N112 11.83 1.48 12.53; C113 12.06 0.22 13.23; H114 14.04 3.45 14.29; H115 14.40 2.43 12.89; H116 13.97 1.69 14.45; H117 11.68 2.64 14.28; H118 12.11 3.53 12.83; H119 13.12 -0.04 13.30; H120 11.57 -0.61 12.72; H121 11.66 0.26 14.26; C122 10.78 3.35 16.73; C123 9.86 3.97 15.67; N124 8.96 3.03 15.01; C125 8.12 2.34 15.97; H126 11.32 2.49 16.32; H127 10.22 3.02 17.60; H128 11.51 4.08 17.06; H129 9.28 4.77 16.16; H130 10.47 4.46 14.91; H131 7.34 1.76 15.46; H132 7.61 3.04 16.65; H133 8.68 1.63 16.60; C134 8.85 -0.30 13.76; C135 7.44 -0.10 13.27; N136 7.15 1.22 12.68; C137 5.75 1.53 12.98; H138 9.00 -1.34 14.07; H139 9.08 0.34 14.61; H140 9.56 -0.10 12.96; H141 6.75 -0.26 14.11; H142 7.16 -0.90 12.54; H143 5.54 1.49 14.06; H144 5.07 0.77 12.53; H145 5.46 2.51 12.63", "the path's end": "N60 10.79 1.43 8.24; Ta69 7.71 4.72 10.33; Ta72 7.72 1.49 10.32; Ta73 10.71 4.56 10.46; Ta76 10.68 1.64 10.48; Ta80 13.94 1.52 10.41; N87 9.34 -0.06 10.47; N88 10.60 3.13 11.86; N91 12.38 -0.02 10.32; N92 12.58 3.12 10.19; Hf97 8.76 3.07 12.70; C98 5.98 4.78 14.60; C99 6.20 5.10 13.13; N100 7.56 4.91 12.60; C101 8.42 5.92 13.23; H102 6.21 3.74 14.82; H103 6.59 5.41 15.25; H104 4.94 4.96 14.85; H105 5.89 6.14 12.93; H106 5.50 4.47 12.55; H107 9.47 5.78 12.95; H108 8.14 6.94 12.91; H109 8.35 5.88 14.32; C110 15.15 2.94 13.92; C111 13.82 2.68 13.23; N112 13.81 1.47 12.42; C113 13.80 0.26 13.20; H114 15.09 3.85 14.53; H115 15.94 3.08 13.18; H116 15.43 2.11 14.58; H117 13.02 2.61 13.97; H118 13.56 3.53 12.59; H119 14.81 -0.11 13.43; H120 13.27 -0.54 12.66; H121 13.27 0.41 14.15; C122 11.29 2.91 16.07; C123 10.34 3.76 15.23; N124 9.17 3.05 14.74; C125 8.39 2.47 15.81; H126 11.54 1.99 15.53; H127 10.86 2.63 17.03; H128 12.22 3.45 16.26; H129 10.02 4.63 15.84; H130 10.89 4.16 14.38; H131 7.48 2.00 15.42; H132 8.08 3.23 16.55; H133 8.93 1.69 16.36; C134 9.35 -0.15 13.62; C135 7.90 -0.03 13.20; N136 7.48 1.27 12.62; C137 6.10 1.53 13.04; H138 9.56 -1.18 13.91; H139 9.57 0.51 14.46; H140 10.04 0.09 12.80; H141 7.28 -0.23 14.08; H142 7.63 -0.86 12.50; H143 5.97 1.42 14.12; H144 5.40 0.80 12.58; H145 5.79 2.53 12.76"}, "notes_on_the_results": {"doubts": ["By the path's start, Ta35–N94 parted too. The equation doesn't show that, and the energies include it.", "The program warned of the electronic state or energy of the path's start (changed order, unconfirmed state).", "The program warned of the electronic state or energy of the saddle (unconfirmed state).", "The program warned of the electronic state or energy of the path's end (changed order, unconfirmed state).", "The program warned of the electronic state or energy of the adsorbed complex (unconfirmed state)."]}, "run_times": ["search for the step's paths with the learned potential PET-MAD and D3(BJ), 2 runs (145 atoms): 11,586 to 26,600 s each on 16 vCPUs (AMD EPYC).", "first guesses at the step's saddles with the learned potential PET-MAD and D3(BJ), 2 runs (145 atoms): 569 to 695 s each on 16 vCPUs (Intel Xeon).", "searches for saddles and their ends with a learned potential, and not DFT, 6 runs (145 atoms): 18 to 805 s each on one shared H100.", "turning groups about their bonds, with no energies, 2 runs: 4 s each on 4 vCPUs (AMD EPYC).", "relaxations with a learned potential, and not DFT, 3 runs (145 atoms): 57 to 90 s each on one shared H100.", "checks of the proposed structures with the learned potential PET-MAD and D3(BJ), 3 runs (145 atoms): 36 to 933 s each on 8 vCPUs (AMD EPYC).", "r²SCAN+rVV10 relaxation in our DFT code, with the learned potential PET-MAD choosing the steps (96 atoms): 511 s on 16 vCPUs (AMD EPYC).", "r²SCAN+rVV10 single point in our DFT code, with a search for lower electronic states (96 atoms): 11,662 s on 16 vCPUs (AMD EPYC).", "r²SCAN+rVV10 relaxation of a molecule in our DFT code, with the learned potential PET-MAD choosing the steps (49 atoms): 59 s on 16 vCPUs (AMD EPYC).", "r²SCAN+rVV10 single point of a molecule in our DFT code, with a search for lower electronic states (49 atoms): 69 s on 16 vCPUs (AMD EPYC).", "r²SCAN+rVV10 search for saddles and their ends in our DFT code, with the learned potential PET-MAD choosing the steps, 2 runs (145 atoms): 36,254 to 54,059 s each on 32 vCPUs (AMD EPYC, Intel Xeon).", "r²SCAN+rVV10 relaxation in our DFT code, with the learned potential PET-MAD choosing the steps, 12 runs (145 atoms): 2,390 to 16,835 s each on 32 vCPUs (AMD EPYC, Intel Xeon).", "r²SCAN+rVV10 single point in our DFT code, with a search for lower electronic states, 15 runs (145 atoms): 2,769 to 9,610 s each on 32 vCPUs (AMD EPYC, AMD EPYC 9755, Intel Xeon, Intel Xeon 6975P-C, Intel Xeon Platinum 8488C).", "search for the lowest product with the learned potential PET-MAD and D3(BJ) (145 atoms): 964 s on 16 vCPUs (AMD EPYC).", "rev-vdW-DF2 single point of a molecule in our DFT code, with a search for lower electronic states (49 atoms): 48 s on 16 vCPUs (AMD EPYC).", "RPBE single point of a molecule in our DFT code, with a search for lower electronic states (49 atoms): 21 s on 16 vCPUs (AMD EPYC).", "rev-vdW-DF2 single point in our DFT code, with a search for lower electronic states, 3 runs (96 to 145 atoms): 491 to 1,421 s each on 32 vCPUs (AMD EPYC, Intel Xeon).", "RPBE single point in our DFT code, with a search for lower electronic states, 3 runs (96 to 145 atoms): 547 to 2,371 s each on 32 vCPUs (AMD EPYC, Intel Xeon).", "r²SCAN+rVV10 force constants by finite differences in our DFT code, 5 runs (145 atoms): 15,079 to 23,908 s each on 32 vCPUs (AMD EPYC, AMD EPYC 9755, Intel Xeon, Intel Xeon 6975P-C).", "r²SCAN+rVV10 force constants by finite differences in our DFT code, 4 runs (49 to 96 atoms): 485 to 7,414 s each on 16 vCPUs (AMD EPYC, Intel Xeon).", "rev-vdW-DF2 single points on 3 structures in our DFT code, with a search for lower electronic states (145 atoms): 1,460 s on 32 vCPUs (AMD EPYC).", "RPBE single points on 3 structures in our DFT code, with a search for lower electronic states (145 atoms): 7,168 s on 32 vCPUs (AMD EPYC 9755)."]}